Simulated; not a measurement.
{"formula": "La2MgSn", "space_group": "Fm-3m", "property": "relaxed structure and formation energy", "method": {"name": "r²SCAN", "program": "dft", "known_error": "On alloys and other crystals with few anions or none in our tests, it missed measured formation enthalpies by 0.05 eV per atom and volumes by 1.5% on average. Its competing phases and elements may have used any of our builds. Put on one zero, their energies agreed within 0.13 meV per atom in nine of ten, but about one magnetic run in fifty ended in another state."}, "notes": ["A learned potential took the relaxation's first steps, and DFT finished it. No distortion of lower symmetry was looked for, except any that an order of spins or orbitals brings, so the crystal may be unstable against one.", "The values with spin–orbit coupling rest on a further run, with no atom moved. All the others leave it out.", "The hull is built from a list of measured and predicted phases of these elements, in the same method. Most of those were relaxed by a learned potential and then loosely by DFT, which in a few left the potential's cell as it was.", "The states at the Fermi level are averaged over about 0.1 eV.", "The formation energy is relative to double hcp La, hcp Mg and grey Sn.", "r²SCAN puts grey tin, the reference for Sn, about 0.1 eV per atom too far below white tin, the metal (against the real difference in Mehl et al., arXiv:2010.07168). So a metal's formation energy can be about 0.1 eV too high for each Sn atom, as our fit to measured intermetallics also finds, with a wide scatter. That changes its energy above the hull only where elemental Sn is a competing phase."], "structure": {"cell": {"a": 7.884}, "sites": [["La", "8c", 0.25, 0.25, 0.25], ["Mg", "4a", 0, 0, 0], ["Sn", "4b", 0.5, 0.5, 0.5]], "relaxed_in": "r²SCAN", "before_relaxation": {"source": "a calculated one from the Alexandria database", "space_group": "Fm-3m", "cell": {"a": 7.862}, "sites": [["La", "8c", 0.25, 0.25, 0.25], ["Mg", "4a", 0, 0, 0], ["Sn", "4b", 0.5, 0.5, 0.5]]}}, "values": {"formation_energy_eV_per_atom": -0.507, "energy_above_hull_meV_per_atom": 98, "cohesive_energy_eV_per_atom": 3.72, "band_gap_eV": 0.0, "states_at_fermi_level_per_eV_per_atom": 0.63, "unenhanced_sommerfeld_coefficient_mJ_per_K2_per_mol_of_atoms": 1.48, "density_g_per_cm3": 5.7, "volume_Å3_per_atom": 30.63, "magnetic_order": "none", "formation_energy_with_spin_orbit_eV_per_atom": -0.509, "band_gap_with_spin_orbit_eV": 0.0, "states_at_fermi_level_with_spin_orbit_per_eV_per_atom": 0.63, "dimensions_of_bonding": 3, "is_polar": false, "nearest_neighbours_Å": {"La–Mg": 3.41, "La–Sn": 3.41}, "neighbours": {"La": "4 Mg at 3.41 Å, 4 Sn at 3.41 Å and 6 La at 3.94 Å", "Mg": "8 La at 3.41 Å [cube]", "Sn": "8 La at 3.41 Å [cube]"}, "shortest_distances_of_other_pairs_Å": {"Mg–Sn": 3.94}, "lowest_mixture_of_other_formulas": [{"formula": "La5Sn3", "space_group": "P6_3/mcm", "share_of_atoms": 0.667, "formation_energy_eV_per_atom": -0.832, "structure_is_from": "the Materials Project"}, {"formula": "LaMg3", "space_group": "Fm-3m", "share_of_atoms": 0.333, "formation_energy_eV_per_atom": -0.152, "structure_is_from": "the Materials Project"}], "energy_above_that_mixture_meV_per_atom": 98}, "notes_on_the_results": {"notes": ["Another structure of this formula, one from Alexandria in space group P4/mmm, lies 27 meV per atom below the crystal. That structure has a formation energy of −0.534 eV per atom and 30.5 Å³ per atom, and is listed with 4 atoms in its primitive cell. On its own mesh of k-points, that structure's gap is zero in r²SCAN.", "The relaxed crystal is itself among the listed phases, one built by analogy with a form of Pm₂MgSn.", "No lower state came from starting with parallel or opposed spins."]}, "run_times": {"relaxation_and_ground_state": ["The learned potential PET-MAD, first guess at the structure, which DFT may not use (4 atoms): 11 s on 4 vCPUs (Intel Xeon).", "r²SCAN single point, 11 runs: from 6 s (4 atoms, 8×8×8 k-mesh, light settings) to 38 s (8 atoms, 256 k-points, spin-polarised, light settings) on 4 vCPUs (Intel Xeon), summing to 2.7 min.", "r²SCAN relaxation, 2 runs (4 atoms, 4 steps): 8 s (7×7×7 k-mesh) and 39 s (12×12×12 k-mesh) on 4 vCPUs (Intel Xeon).", "r²SCAN single point with band energies (4 atoms, 7×7×7 k-mesh, bands at 72 k-points): 9 s on 4 vCPUs (Intel Xeon).", "r²SCAN single point with density of states (4 atoms, 11×11×11 k-mesh): 11 s on 4 vCPUs (Intel Xeon).", "r²SCAN+SOC single point with density of states (4 atoms, 11×11×11 k-mesh): 29 s on 16 vCPUs (Intel Xeon).", "Together these used 24 vCPU-minutes."]}}